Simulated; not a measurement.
{"formula": "C10H18BrNO4S", "space_group": "P2_1", "property": "band gap under pressure", "method": {"name": "r²SCAN+rVV10, from cells of slightly less and more volume with the shape and atoms relaxed, at 0 K", "program": "dft", "known_error": "In our tests of r²SCAN on nine mostly stiff crystals without moments, the gap's dE/d ln V was on average 1.0 eV from the measured one and its dE/dP 7 meV per GPa, though a soft crystal's error per GPa can be many times that."}, "notes": ["Its molecules, chains or layers are only weakly bound to one another, so the modulus, and any slope per GPa, is rough.", "The remaining notes are on the crystal's structure and ground state.", "In a crystal of molecules, the gap in r²SCAN+rVV10 was typically 35 to 45% narrower than by G₀W₀ in our tests."], "caution": "Some of these results are doubtful; see the notes after them.", "structure": {"cell": {"a": 7.188, "b": 6.941, "c": 12.831, "beta": 103.94}, "sites": [["C", "2a", 0.0214, 0, 0.2881], ["C", "2a", 0.0325, 0.7136, 0.7281], ["C", "2a", 0.1356, 0.9198, 0.2077], ["C", "2a", 0.1559, 0.386, 0.7029], ["C", "2a", 0.1677, 0.028, 0.4982], ["C", "2a", 0.186, 0.7193, 0.2551], ["C", "2a", 0.1909, 0.9675, 0.3895], ["C", "2a", 0.224, 0.754, 0.3764], ["C", "2a", 0.316, 0.0455, 0.2328], ["C", "2a", 0.3644, 0.0625, 0.3563], ["H", "2a", 0.041, 0.964, 0.5172], ["H", "2a", 0.0604, 0.9174, 0.1232], ["H", "2a", 0.0682, 0.6183, 0.2287], ["H", "2a", 0.0922, 0.3088, 0.2909], ["H", "2a", 0.1265, 0.7539, 0.6761], ["H", "2a", 0.1282, 0.2334, 0.6863], ["H", "2a", 0.1546, 0.1845, 0.5016], ["H", "2a", 0.198, 0.2968, 0.034], ["H", "2a", 0.2115, 0.4454, 0.6375], ["H", "2a", 0.2698, 0.3968, 0.7756], ["H", "2a", 0.271, 0.1851, 0.9354], ["H", "2a", 0.2937, 0.9858, 0.5604], ["H", "2a", 0.2851, 0.1867, 0.1961], ["H", "2a", 0.3116, 0.4256, 0.9576], ["H", "2a", 0.3776, 0.2123, 0.3836], ["H", "2a", 0.4352, 0.26, 0.0435], ["H", "2a", 0.4314, 0.9825, 0.2027], ["H", "2a", 0.4983, -0.0079, 0.396], ["O", "2a", 0.0304, 0.7695, 0.9314], ["O", "2a", 0.2205, 0.9839, 0.8466], ["O", "2a", 0.2679, 0.6329, 0.4456], ["O", "2a", 0.3279, 0.6571, 0.8943], ["N", "2a", 0.3043, 0.2926, 0.9927], ["S", "2a", 0.1605, 0.7855, 0.8605], ["Br", "2a", 0.4059, 0.5928, 0.2186]], "relaxed_in": "r²SCAN+rVV10", "starting_structure": "a measured one from the Crystallography Open Database"}, "values": {"gap_slope_with_pressure_meV_per_GPa": 16.5, "gap_slope_with_log_volume_eV": -0.28, "least_direct_gap_slope_with_log_volume_eV": -0.2, "hydrostatic_bulk_modulus_GPa": 17.0}, "ground_state": {"method": "r²SCAN+rVV10", "program": "dft", "energy_above_hull_meV_per_atom": 155, "band_gap_eV": 3.71, "magnetic_order": "none"}, "notes_on_the_results": {"notes": ["With 2% less and more volume (steps of 0.02 in ln V), and the shape and atoms relaxed, the pressure changes by +0.37 and −0.31 GPa, which is a bulk modulus of 17.0 GPa. Each 1% of volume changes a by 0.23%, b by 0.17% and c by 0.64%, and the angles too.", "The r²SCAN+rVV10 gap changes by +6 meV when squeezed and by −6 meV when stretched, so dE/d ln V is −0.28 eV and dE/dP is 16.5 meV per GPa.", "The least direct gap changes by +4 meV when squeezed and by −4 meV when stretched, so its dE/d ln V is −0.20 eV and its dE/dP is 11.7 meV per GPa.", "A slope of under 1 eV in the volume is within the method's error, so even its sign is unsure."]}, "run_times": {"this_property": ["r²SCAN+rVV10 relaxation in a fixed cell, 7 runs (70 atoms, 72 k-points): from 42 s (1 step) to 3.8 min (10 steps) on 16 vCPUs (Intel Xeon), summing to 15 min.", "r²SCAN+rVV10 single point with band energies, 3 runs (70 atoms, 18 k-points, bands at 42 k-points): 41 to 52 s each on 16 vCPUs (Intel Xeon), summing to 2.3 min.", "Together these used 4.7 vCPU-hours."]}}